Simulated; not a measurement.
{"formula": "Pd", "space_group": "Fm-3m", "property": "plasma frequency and Fermi velocity", "method": {"name": "r²SCAN", "program": "The DFT code and BoltzTraP2 26.3.1", "known_error": "In our tests on 28 metals, its plasma frequencies missed the measured ones by 13% in the median and were mostly too high, most of all in the magnets Fe and FeSn, at 1.7 and 2.6 times the measured."}, "notes": ["BoltzTraP2 interpolated the bands from 413 irreducible k-points. The sums over the Fermi surface are at 300 K, without spin–orbit coupling. The plasma frequency is Drude's, unscreened. All electrons are taken to have one mean free path λ, which isn't calculated. Correlations that make electrons heavier are left out.", "These are the figures of the magnetic order that is given, and can change much with that order."], "caution": "The crystal's structure or ground state is in some doubt; see the notes after the results.", "values": {"plasma_frequency_eV": 7.51, "rms_fermi_velocity_1e5_m_per_s": 4.83, "resistivity_times_mean_free_path_1e-16_ohm_m2": 5.36, "spin_polarisation_of_current_percent": -20}, "measured": ["Measured: plasma energy 5.46 eV (Drude fit by eye to infrared optical constants).", "Measured: plasma energy 5.67 eV (from infrared Drude fit, optical).", "Measured: plasma energy 6.5 eV (crystalline, Drude fit)."], "structure": {"cell": {"a": 3.912}, "sites": [["Pd", "4a", 0, 0, 0]], "relaxed_in": "r²SCAN", "starting_structure": "a measured one from the Crystallography Open Database"}, "ground_state": {"method": "r²SCAN", "program": "dft", "energy_above_hull_meV_per_atom": 0, "magnetic_order": "ferromagnetic"}, "notes_on_the_results": {"notes": ["The mean plasma frequency is 4.75 eV for the majority spin and 5.82 eV for the minority spin, which add in squares. In these sums the two spins have 0.11 and 1.27 states per eV and atom, with root-mean-square velocities of 10.7 and 3.91 × 10⁵ m/s. With one relaxation time, the current's spin polarisation is 20%, in favour of the minority spin.", "The remaining notes are on the crystal's structure and ground state.", "Learned potentials relaxed some other structures of this formula and put them higher, and DFT didn't calculate them, so one may still be lower.", "DFT often gives a metal weak moments that the real one lacks, so this one's may not be real."]}, "run_times": {"this_property": ["r²SCAN single point with band energies, 3 runs (1 atom, 24×24×24 k-mesh, spin-polarised): from 5 s (bands at 320 k-points) to 14 s (bands at 165 k-points) on 4 vCPUs (AMD EPYC), summing to 31 s.", "BoltzTraP2, band interpolation and Boltzmann transport, 2 runs (1 atom, 8 bands): 17 s (165 irreducible k-points) and 25 s (413 irreducible k-points) on 4 vCPUs (Intel Xeon).", "Together these used 4.9 vCPU-minutes."]}}